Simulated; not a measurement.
{"formula": "Ba3MoO6", "space_group": "P2_1/c", "property": "point defect", "of": {"defect": "Ba vacancy", "site_is_one_of": [["Ba", "2a", 0, 0, 0], ["Ba", "4e", 0.259, 0.0399, 0.7477]]}, "method": {"name": "r²SCAN supercell at one k-point, searched from several starting structures in PBEsol, corrected for its size, and set against HSE06's band edges", "program": "VASP 6.6.1, with our DFT code for the band edges and the permittivity, and pydefect 0.10.1 for the correction"}, "notes": ["Charges from +2 to −2 were calculated, in a supercell of 80 atoms whose images lie 12.3 Å apart. There, at one mean-value k-point, away from Γ, VASP relaxed 13 defect structures with PBEsol, and then, with r²SCAN, the best at each charge that the defect held. A relaxation stops, often at its first step in the second functional, once it is predicted to gain under 4 meV more in the first or 8 meV in the second, and that gain is counted. One that runs out of steps may have up to 50 meV left. The size correction (after Kumagai and Oba) uses a static permittivity of 30 to 39 by axis.", "The remaining notes are on the crystal's structure and ground state.", "The gap in r²SCAN is typically 20 to 30% too narrow, by our tests."], "caution": "Some of these results are doubtful; see the notes after them.", "structure": {"cell": {"a": 6.138, "b": 6.291, "c": 10.621, "beta": 124.56}, "sites": [["Ba", "2a", 0, 0, 0], ["Ba", "4e", 0.259, 0.0399, 0.7477], ["Mo", "2d", 0.5, 0, 0.5], ["O", "4e", 0.2007, 0.0384, 0.2911], ["O", "4e", 0.2896, 0.6749, 0.0413], ["O", "4e", 0.3901, 0.251, 0.0583]], "relaxed_in": "r²SCAN", "starting_structure": "a calculated one from the Alexandria database"}, "values": {"stable_charges": null, "transition_levels": null, "formation_energy_with_fermi_level_at_valence_band_top_eV": null, "formation_energy_with_fermi_level_in_mid_gap_eV": null}, "ground_state": {"method": "r²SCAN", "program": "our DFT code", "energy_above_hull_meV_per_atom": 23, "magnetic_order": "none"}, "notes_on_the_results": {"notes": ["The band edges are HSE06's, by our DFT code, 3.5 eV apart. Aligned by the mean electrostatic potential, HSE06's valence-band top lies 0.72 eV below r²SCAN's, and its conduction-band bottom 0.26 eV above r²SCAN's, whose gap is 2.54 eV with the supercell's settings. Unless it is said below, a deep level stays put while those edges move, so its depth changes by that edge's shift.", "The defect's levels aren't settled, since at a charge of 0 the whole cell rearranged. Started from the same rearrangement, the perfect supercell falls by 0.92 eV in PBEsol, so at the search's rough settings the crystal itself isn't stable.", "The study goes on without counting those runs of the defect, so none of the numbers below is settled. That leaves no calculated state at a charge of 0, though one there may be stable. It may lie far lower, so any formation energy below may be far too high, and any charge beyond those that were calculated is a guess. As the Fermi level rises through the gap, the defect's charge goes from 0 to −1, then −2. (0/−1) isn't settled: at a charge of 0, a state that holds its hole may be missing. (−1/−2) isn't settled: at a charge of −1, not every starting structure settled in the search for a distortion that traps its hole. It isn't known whether the defect can turn positive.", "At a charge of −2, its 6 nearest O (at first 2.58 to 2.63 Å away) move by under 0.05 Å on average.", "Formation energy, not settled: 1.00 eV with the Fermi level in mid-gap (4.34 eV or less at the valence-band top and −2.52 eV at the conduction-band bottom), under the conditions of growth that favour the defect most, with a chemical potential, counted from the element at 0 K, of −4.42 eV for Ba, in equilibrium with O₂ gas at 1000 K and 1 bar and solid BaO from the Materials Project. Under the conditions that favour it least, it costs 2.55 eV more. Where the energy is below zero, the defect would form until it had moved the Fermi level. These energies put the crystal 23 meV per atom above its competing phases of other formulas, which is within the functional's error, so it is taken as level with them, which narrows the chemical potentials' range or fixes them.", "At a charge of +2 and 0 at least one starting structure didn't settle, or rearranged the whole cell, and is left out. It didn't settle on every site, so a lower one may have been missed. At a charge of 0 or above, the vacancy's holes can bond the anions around it in many ways. So further starting structures brought those anions together, or moved one towards the empty site. The most promising new structures, if any, were also relaxed in r²SCAN, and count where it finds them clearly lower. A still lower one isn't ruled out.", "These further numbers aren't settled. A state at a charge of 0 isn't counted, since the whole cell rearranged. If it is counted, then by r²SCAN's own states, at 0 and −2, (0/−2) lies 0.91 eV below the conduction-band bottom. A rearranged cell's energy may include the 0.92 eV that the perfect supercell gains too. The formation energy in mid-gap is then −0.69 eV, under the conditions of growth that favour the defect most. With a calculated band mass of 3.1 free-electron masses, a hydrogen-like model would bind the hole at a charge of −1 by roughly 0.15 eV, though it doesn't hold for so tight an orbit."], "on_the_method": {"known_error": "This sort of defect wasn't checked systematically, but donors' levels deeper than 0.1 eV were 0.4 eV from measured ones on average, and anion vacancies' 0.6 eV; formation energies were 0.5 eV off for Schottky and Frenkel pairs, nearly all in halides, and a like calculation of neutral oxygen vacancies was 0.8 eV off."}}, "run_times": {"this_property": ["Our DFT code, r²SCAN single point (20 atoms, 36 k-points): 11 s on 4 vCPUs (Intel Xeon 6975P-C).", "Our DFT code, HSE06 single point with band energies (20 atoms, 36 k-points, bands at 6 k-points): 3.5 min on 16 vCPUs (AMD EPYC).", "Our DFT code, r²SCAN single point with band energies (20 atoms, 60 k-points, bands at 4 k-points): 16 s on 4 vCPUs (AMD EPYC).", "Our DFT code, r²SCAN DFPT Γ-point phonons, permittivity and Born charges with their ground state (20 atoms, 48 k-points, further k-points of its own for the field's response): 3.9 min on 4 vCPUs (Intel Xeon 6975P-C).", "pydefect, finite-size charge corrections, 10 runs: 2 to 4 s each on 4 vCPUs, summing to 25 s.", "Its runs, timed or not, include those on the perfect crystal, and any on an element, but not those behind its hull of competing phases."]}}